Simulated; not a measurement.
{"formula": "C14H8Li2O4", "space_group": "P2_1/c", "property": "electric field gradients and quadrupole couplings", "method": {"name": "r²SCAN+rVV10", "program": "dft", "known_error": "In our tests on 74 crystals, 83 quadrupole couplings of various elements lay typically 10% from the measured ones, and within 25% four times in five, though small ones can be far off."}, "notes": ["The gradients are for atoms at rest. Vzz is the tensor's principal value of largest size. A coupling is the size of eQVzz/h, for the isotope's tabulated quadrupole moment Q (Stone, IAEA, INDC(NDS)-0833, 2021). A site's number counts its element's sites in the structure's order.", "Our tests had no ²H. Where water or a CH₃, NH₃ or NH₄ group turns, a measured coupling is an average, and can be far smaller.", "The remaining notes are on the crystal's structure and ground state.", "The gap in r²SCAN+rVV10 is typically 20 to 30% too narrow, by our tests."], "structure": {"cell": {"a": 12.675, "b": 5.183, "c": 8.044, "beta": 98.77}, "sites": [["Li", "4e", 0.0103, 0.1095, 0.1515], ["H", "4e", 0.2284, 0.5936, 0.4264], ["H", "4e", 0.2566, 0.2007, 0.2049], ["H", "4e", 0.411, 0.6374, 0.3712], ["H", "4e", 0.4411, 0.1575, 0.1579], ["C", "4e", 0.1209, 0.6071, 0.1117], ["C", "4e", 0.2295, 0.5571, 0.0682], ["C", "4e", 0.2751, 0.74, 0.9737], ["C", "4e", 0.2908, 0.1549, 0.6312], ["C", "4e", 0.3794, 0.7152, 0.9451], ["C", "4e", 0.3959, 0.1774, 0.6043], ["C", "4e", 0.4435, 0.5089, 0.0124], ["O", "4e", 0.0782, 0.6788, 0.5666], ["O", "4e", 0.0785, 0.0571, 0.6971]], "relaxed_in": "r²SCAN+rVV10", "starting_structure": "a measured one from the Crystallography Open Database"}, "values": {"sites": {"Li": {"Vzz_1e21_V_per_m2": -0.122, "asymmetry": 0.38, "Vzz_axis": "at 68° to its shortest bond (to O)", "isotope": "7Li", "quadrupole_coupling_size_MHz": 0.118, "highest_NQR_line_MHz": 0.06}, "H1": {"Vzz_1e21_V_per_m2": 2.83, "asymmetry": 0.03, "isotope": "2H", "quadrupole_coupling_size_MHz": 0.195, "highest_NQR_line_MHz": 0.148}, "H2": {"Vzz_1e21_V_per_m2": 2.84, "asymmetry": 0.04, "isotope": "2H", "quadrupole_coupling_size_MHz": 0.196, "highest_NQR_line_MHz": 0.149}, "H3": {"Vzz_1e21_V_per_m2": 2.88, "asymmetry": 0.07, "isotope": "2H", "quadrupole_coupling_size_MHz": 0.199, "highest_NQR_line_MHz": 0.153}, "H4": {"Vzz_1e21_V_per_m2": 2.9, "asymmetry": 0.07, "isotope": "2H", "quadrupole_coupling_size_MHz": 0.201, "highest_NQR_line_MHz": 0.154}, "C1": {"Vzz_1e21_V_per_m2": 4.06, "asymmetry": 0.35}, "C2": {"Vzz_1e21_V_per_m2": 2.45, "asymmetry": 0.48}, "C3": {"Vzz_1e21_V_per_m2": 3.62, "asymmetry": 0.07}, "C4": {"Vzz_1e21_V_per_m2": 3.39, "asymmetry": 0.03}, "C5": {"Vzz_1e21_V_per_m2": 2.95, "asymmetry": 0.12}, "C6": {"Vzz_1e21_V_per_m2": 2.77, "asymmetry": 0.12}, "C7": {"Vzz_1e21_V_per_m2": 2.93, "asymmetry": 0.37}, "O1": {"Vzz_1e21_V_per_m2": -13.7, "asymmetry": 0.56, "isotope": "17O", "quadrupole_coupling_size_MHz": 8.49, "highest_NQR_line_MHz": 2.42}, "O2": {"Vzz_1e21_V_per_m2": -12.8, "asymmetry": 0.62, "isotope": "17O", "quadrupole_coupling_size_MHz": 7.94, "highest_NQR_line_MHz": 2.24}}}, "ground_state": {"method": "r²SCAN+rVV10", "program": "dft", "energy_above_hull_meV_per_atom": 144, "magnetic_order": "none"}, "run_times": {"this_property": ["r²SCAN+rVV10 single point with electric field gradients (56 atoms, 72 k-points): 18 s on 16 vCPUs (AMD EPYC)."]}}